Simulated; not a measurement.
{"formula": "KCuPdO2", "space_group": "Imma", "property": "relaxed structure and formation energy", "method": {"name": "r²SCAN", "program": "dft", "known_error": "On oxides and halides in our tests, it missed measured formation enthalpies by 0.07 eV per atom and volumes by 1% on average. Its competing phases and elements may have used any of our builds. Put on one zero, their energies agreed within 0.13 meV per atom in nine of ten, but about one magnetic run in fifty ended in another state."}, "notes": ["The hull is built from a list of measured and predicted phases of these elements, in the same method. Most of those were relaxed by a learned potential and then loosely by DFT, which in a few left the potential's cell as it was.", "In our tests the cohesive energies of 22 transition metals missed by 0.4 eV per atom on average, and a compound carries its elements' errors in proportion.", "The formation energy is relative to bcc K, fcc Cu, fcc Pd (ferromagnetic in r²SCAN, unlike the real metal; the moments lower that metal by about 10 meV per Pd atom) and O₂ molecules.", "Our list of phases has no other structure of this formula, so none was compared.", "r²SCAN binds monovalent Cu in oxides too weakly against divalent Cu and the metal, by about 0.1 eV for each Cu atom in our test against measurement. So it makes Cu₂O unstable against CuO and Cu, though the real one is stable.", "r²SCAN puts Cu's and Ag's filled d levels too high, so such a compound's gap is typically 0.8 to 1.5 eV too narrow, and can close."], "structure": {"cell": {"a": 5.801, "b": 6.427, "c": 9.004}, "sites": [["K", "4e", 0, 0.25, 0.6095], ["Cu", "4a", 0, 0, 0], ["Pd", "4c", 0.25, 0.25, 0.25], ["O", "8h", 0, 0.0385, 0.1975]], "relaxed_in": "r²SCAN", "before_relaxation": {"source": "a calculated one, made by putting other elements into a structure from the Materials Project or the Crystallography Open Database and relaxing it with the learned potential PET-OMat", "space_group": "Imma", "cell": {"a": 5.803, "b": 6.353, "c": 9.372}, "sites": [["K", "4e", 0, 0.25, 0.6125], ["Cu", "4a", 0, 0, 0], ["Pd", "4c", 0.25, 0.25, 0.25], ["O", "8h", 0, 0.0354, 0.1927]]}}, "values": {"formation_energy_eV_per_atom": -0.894, "energy_above_hull_meV_per_atom": 35, "cohesive_energy_eV_per_atom": 3.8, "band_gap_eV": 1.48, "gap_is_direct": false, "least_direct_gap_eV": 1.93, "density_g_per_cm3": 4.77, "volume_Å3_per_atom": 16.78, "magnetic_order": "none", "dimensions_of_bonding": 3, "is_polar": false, "nearest_neighbours_Å": {"Cu–O": 1.8, "Pd–O": 2.04, "K–O": 2.54}, "neighbours": {"K": "2 O at 2.54 Å (94° apart) [4 more O at 3.53 Å]", "Cu": "2 O at 1.80 Å (180° apart)", "Pd": "4 O at 2.04 Å [PdO₄ square, angles 83 to 97°]", "O": "1 Cu at 1.80 Å, 2 Pd at 2.04 Å and 1 K at 2.54 Å"}, "shortest_distances_of_other_pairs_Å": {"Pd–Pd": 2.9, "Cu–Pd": 3.12, "Cu–Cu": 3.21, "K–Cu": 3.46, "K–Pd": 3.55, "K–K": 3.77}, "lowest_mixture_of_other_formulas": [{"formula": "KCuO2", "space_group": "Cmcm", "share_of_atoms": 0.8, "formation_energy_eV_per_atom": -1.161, "structure_is_from": "the Materials Project"}, {"formula": "Pd", "share_of_atoms": 0.2}], "energy_above_that_mixture_meV_per_atom": 35}, "notes_on_the_results": {"notes": ["DFT reaches this structure both by itself and after a learned potential has taken the relaxation's first steps. No distortion of lower symmetry was looked for, except any that an order of spins or orbitals brings, so the crystal may be unstable against one.", "Through its 4 O, Pd shares edges with 2 Pd. That count leaves out K and Cu.", "No moments survive from a start with parallel spins.", "The band gap is indirect, from Γ to the zone-boundary point k = (0.5, 0.5, 0.5). The least direct gap lies at a point near k = (0.42, 0, 0.03). Here k is in the reciprocal axes of the conventional cell."]}, "run_times": {"relaxation_and_ground_state": ["r²SCAN single point, 3 runs (10 atoms): from 14 s (48 k-points, spin-polarised) to 20 s (240 k-points) on 4 vCPUs (Intel Xeon), summing to 51 s.", "r²SCAN relaxation, 3 runs (10 atoms): from 7 s (45 k-points, 5 steps) to 13 s (4×4×4 k-mesh, 8 steps) on 4 vCPUs (Intel Xeon), summing to 32 s.", "r²SCAN single point with band energies, 3 runs (10 atoms, 4×4×4 k-mesh): from 14 s (bands at 93 k-points) to 14 s (bands at 15 k-points) on 4 vCPUs (Intel Xeon), summing to 42 s.", "Together these used 8.3 vCPU-minutes."]}}